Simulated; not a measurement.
{"formula": "Ca4SiN4", "space_group": "P2_1/c", "property": "spin–orbit splittings at the band edges", "method": {"name": "r²SCAN with spin–orbit coupling", "program": "dft", "known_error": "In our tests on 11 semiconductors with no atom heavier than tellurium, r²SCAN's split-off energies were typically 5% under the measured ones (in Carrier and Wei, arXiv:cond-mat/0403409), while its gaps are usually too narrow, and its spin splittings have had only one test against measurement (Sakano et al., arXiv:1205.3005)."}, "notes": ["The bands, and so the gap, were made self-consistent with spin–orbit coupling, with no atom moved.", "The crystal has an inversion, which with time reversal keeps every level twofold, so no band's spins are split.", "The remaining notes are on the crystal's structure and ground state.", "The gap in r²SCAN is typically 20 to 30% too narrow, by our tests."], "caution": "The crystal's structure or ground state is in some doubt; see the notes after the results.", "structure": {"cell": {"a": 9.138, "b": 5.958, "c": 10.952, "beta": 116.29}, "sites": [["Ca", "4e", 0.0459, 0.0805, 0.3787], ["Ca", "4e", 0.149, 0.0776, 0.154], ["Ca", "4e", 0.3548, 0.6514, 0.2317], ["Ca", "4e", 0.4194, 0.244, 0.4563], ["Si", "4e", 0.233, 0.6464, 0.4516], ["N", "4e", 0.0941, 0.7458, 0.5114], ["N", "4e", 0.1626, 0.0684, 0.8256], ["N", "4e", 0.3001, 0.621, 0.8885], ["N", "4e", 0.3984, 0.5306, 0.6047]], "relaxed_in": "r²SCAN", "starting_structure": "a measured one from the Crystallography Open Database"}, "values": {"r²SCAN_gap_without_the_coupling_eV": 1.85, "r²SCAN_gap_with_the_coupling_eV": 1.85, "valence_top_at": "Γ", "conduction_bottom_at": "Γ", "valence_spin_splitting_meV": 0, "valence_spin_splitting_coefficient_α_eV_Å": 0, "conduction_spin_splitting_meV": 0, "conduction_spin_splitting_coefficient_α_eV_Å": 0}, "ground_state": {"method": "r²SCAN", "program": "dft", "energy_above_hull_meV_per_atom": 0, "magnetic_order": "none"}, "notes_on_the_results": {"notes": ["Without the coupling, neither edge is a threefold level that lies clear of the other bands, so no split-off energy is given.", "The remaining notes are on the crystal's structure and ground state.", "Learned potentials relaxed some other structures of this formula and put them higher, and DFT didn't calculate them, so one may still be lower."]}, "run_times": {"this_property": ["r²SCAN+SOC single point with band energies (36 atoms, 24 k-points, with a search for the band edges over many further k-points): 41 s on 16 vCPUs (AMD EPYC)."]}}